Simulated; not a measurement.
{"formula": "La2Ag3Ga5", "space_group": "Ibam", "property": "electric field gradients and quadrupole couplings", "method": {"name": "r²SCAN", "program": "dft", "known_error": "In our tests on 74 crystals, 83 quadrupole couplings of various elements lay typically 10% from the measured ones, and within 25% four times in five, though small ones can be far off."}, "notes": ["The gradients are for atoms at rest. Vzz is the tensor's principal value of largest size. A coupling is the size of eQVzz/h, for the isotope's tabulated quadrupole moment Q (Stone, IAEA, INDC(NDS)-0833, 2021). A site's number counts its element's sites in the structure's order."], "caution": "Some of these results are doubtful; see the notes after them.", "values": {"sites": {"La": {"Vzz_1e21_V_per_m2": 4.17, "asymmetry": 0.04, "isotope": "139La", "quadrupole_coupling_size_MHz": 20.8, "highest_NQR_line_MHz": 4.45}, "Ag1": {"Vzz_1e21_V_per_m2": -1.85, "asymmetry": 0.36}, "Ag2": {"Vzz_1e21_V_per_m2": 1.88, "asymmetry": 0.6}, "Ga1": {"Vzz_1e21_V_per_m2": -3.51, "asymmetry": 0.8, "Vzz_axis": "along a", "isotope": "69Ga", "quadrupole_coupling_size_MHz": 14.5, "highest_NQR_line_MHz": 7.99}, "Ga2": {"Vzz_1e21_V_per_m2": -5.56, "asymmetry": 0.33, "Vzz_axis": "at 49° to its shortest bond (to Ga)", "isotope": "69Ga", "quadrupole_coupling_size_MHz": 23.0, "highest_NQR_line_MHz": 11.7}, "Ga3": {"Vzz_1e21_V_per_m2": -1.47, "asymmetry": 0.31, "Vzz_axis": "at 43° to its shortest bond (to Ag)", "isotope": "69Ga", "quadrupole_coupling_size_MHz": 6.09, "highest_NQR_line_MHz": 3.09}}}, "structure": {"cell": {"a": 10.608, "b": 12.683, "c": 6.186}, "sites": [["La", "8j", 0.2356, 0.3726, 0], ["Ag", "4a", 0, 0, 0.25], ["Ag", "8j", 0.1127, 0.6357, 0], ["Ga", "4b", 0.5, 0, 0.25], ["Ga", "8g", 0, 0.2258, 0.25], ["Ga", "8j", 0.1487, 0.1179, 0]], "relaxed_in": "r²SCAN", "starting_structure": "a calculated one from the Alexandria database"}, "ground_state": {"method": "r²SCAN", "program": "dft", "energy_above_hull_meV_per_atom": 27, "magnetic_order": "none"}, "notes_on_the_results": {"notes": ["By Löwdin's projections, Ga1's p orbital along the axis of Vzz holds 0.88 electrons, and the two across it 0.78 each on average; Ga2's p orbital along the axis of Vzz holds 0.84 electrons, and the two across it 0.74 each on average; Ga3's p orbital along the axis of Vzz holds 0.89 electrons, and the two across it 0.79 each on average. These counts move charge from anions to cations, so they compare only between sites with like neighbours, and to about 0.03 electron. In our tests an imbalance of under 0.2 electron followed the gradient poorly.", "At La, Ag1 and Ag2, a coarser mesh of k-points may change the gradient by up to a quarter, or by 0.04 × 10²¹ V/m² where it is small.", "Where the asymmetry is near 1, Vzz's sign and axis say little."]}, "run_times": {"this_property": ["r²SCAN single point with electric field gradients, 2 runs (20 atoms): 27 s (256 k-points) and 49 s (540 k-points) on 16 vCPUs (Intel Xeon).", "r²SCAN single point (20 atoms, 256 k-points): 45 s on 16 vCPUs (Intel Xeon).", "Together these used 32 vCPU-minutes."]}}